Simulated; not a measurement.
{"formula": "NaLi2MnO4", "space_group": "Pmn2_1", "property": "effective masses", "method": {"name": "r²SCAN+U without spin–orbit coupling or phonons, as the bare bands' conductivity masses, averaged over each edge's carriers at 300 K", "program": "The DFT code and BoltzTraP2 26.3.1"}, "notes": ["A carrier's mass is the harmonic mean over directions.", "The distance to the next band is the least at one k-point, among the states within 0.1 eV of the edge.", "A density-of-states mass is that of one band with both spins which would hold as many carriers.", "The moments are held in their order, which a real crystal may have lost at 300 K. Another order, even of nearly the same energy, can halve or double a heavy mass.", "These masses can depend strongly on the U, and with the same U two codes differed by a quarter in one of our tests. Real carriers in such a crystal may hop as small polarons, which are left out.", "Coordinates of k are in the reciprocal axes of the conventional cell.", "The remaining notes are on the crystal's structure and ground state.", "In our tests on oxides, the gap in r²SCAN with a U missed measured ones by 0.5 eV on average, and was about as often too wide as too narrow.", "r²SCAN+U can choose the wrong magnetic order, or give one to a crystal that really has none."], "caution": "Some of these results are doubtful; see the notes after them.", "values": {"electron_mass_mₑ": 5.7, "electron_masses_by_direction_mₑ": {"along c": 3.4, "along a": 7.7, "along b": 9.9}, "electron_density_of_states_mass_mₑ": 3.5, "effective_density_of_conduction_states_at_300_K_per_cm3": 1.6e+20, "conduction_bottom_at": "Γ", "distance_to_the_next_conduction_band_of_its_spin_eV": 0.0, "distance_to_the_conduction_bottom_of_the_other_spin_eV": 0.79, "hole_mass_mₑ": 7.3, "hole_masses_by_direction_mₑ": {"along c": 4.7, "along b": 8.4, "along a": 13}, "hole_density_of_states_mass_mₑ": 6.5, "effective_density_of_valence_states_at_300_K_per_cm3": 4.2e+20, "valence_top_at": "near k = (0.24, 0, 0)", "distance_to_the_next_valence_band_of_its_spin_eV": 0.0, "distance_to_the_valence_top_of_the_other_spin_eV": 1.19}, "structure": {"cell": {"a": 7.007, "b": 5.168, "c": 4.995}, "sites": [["Na", "2a", 0, 0.2095, 0], ["Li", "4b", 0.2486, 0.3186, 0.4842], ["Mn", "2a", 0, 0.8097, 0.4729], ["O", "2a", 0, 0.1339, 0.5327], ["O", "2a", 0, 0.7673, 0.136], ["O", "4b", 0.1981, 0.6716, 0.601]], "relaxed_in": "r²SCAN+U (U = 1.7 eV on Mn)", "starting_structure": "a calculated one from the Open Quantum Materials Database"}, "ground_state": {"method": "r²SCAN+U", "program": "dft", "energy_above_hull_meV_per_atom": 46, "magnetic_order": "ferromagnetic"}, "notes_on_the_results": {"notes": ["The valence band comes within 0.02 eV of its top at Γ too."], "on_the_method": {"known_error": "We have no test on magnets or on bands as narrow as its electrons' and holes', whose masses depend strongly on the functional and the U, and whose real carriers often hop as small polarons."}}, "run_times": {"this_property": ["r²SCAN+U single point with band energies, 6 runs (16 atoms, 256 k-points, spin-polarised): from 14 s (bands at 1 k-point) to 47 s (bands at 320 k-points) on 16 vCPUs, summing to 2.7 min.", "BoltzTraP2, band interpolation and Boltzmann transport (16 atoms, 10 bands, 360 irreducible k-points): 7 s on 4 vCPUs (AMD EPYC).", "Together these used 44 vCPU-minutes."]}}